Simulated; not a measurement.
{"formula": "UP2O8I", "space_group": "C2/m", "property": "magnetic ground state among collinear orders", "method": {"name": "r²SCAN", "program": "dft", "known_error": "On compounds of Ce, Yb and the actinides in our tests, it told rightly whether a magnet has a net moment or is an antiferromagnet in 29 of 41, and gave moments to 30 of 43 that have no magnetic order. Its competing phases and elements may have used any of our builds. Put on one zero, their energies agreed within 0.13 meV per atom in nine of ten, but about one magnetic run in fifty ended in another state."}, "notes": ["The moments are spins alone, and a site's is that within a sphere whose radius is about 0.4 of its atom's shortest bond.", "The values with spin–orbit coupling rest on a further run, with no atom moved and the spins started along c. All the others leave it out. A small change in an actinide's spin doesn't show that the coupling matters little.", "A partly filled 5f shell has several states in r²SCAN, and a calculation can end in one that is up to 0.1 eV per atom above the lowest, with another gap and another ranking of the magnetic orders.", "The moments on uranium are the spins alone, without the orbital moment, which opposes the spin and is usually as large or larger. The real moments on uranium, and their order, may be quite different, or they may vanish.", "r²SCAN puts the filled 5f levels of uranium too high and the empty ones too low, so the real gap may be much wider than r²SCAN's, as it was by 1.5 to 2 eV in our tests of three dioxides.", "The ground state's two gaps alone don't show whether spin–orbit coupling has inverted the bands.", "With spin–orbit coupling a gap in r²SCAN is usually too narrow, unless the bands are inverted, so it needn't be nearer the real one than the gap without."], "caution": "Some of these results are doubtful; see the notes after them.", "structure": {"cell": {"a": 9.611, "b": 5.578, "c": 9.05, "beta": 105.43}, "sites": [["U", "2a", 0, 0, 0], ["P", "4i", 0.289, 0, 0.8005], ["O", "4i", 0.1702, 0, 0.8873], ["O", "4i", 0.2281, 0, 0.6291], ["O", "8j", 0.1149, 0.277, 0.1466], ["I", "2c", 0, 0, 0.5]], "relaxed_in": "r²SCAN", "starting_structure": "a calculated one from the Alexandria database"}, "values": {"magnetic_order": "antiferromagnetic", "kind_of_order_is_decided_in_this_method": false, "net_moment_μB_per_formula_unit": 0.0, "site_moments_μB": {"U": [0.89, -0.89]}, "with_spin_orbit": {"sizes_of_spin_moments_μB": {"U": 0.82}}, "without_it_on_the_same_k_points": {"sizes_of_spin_moments_μB": {"U": 0.89}}, "list_of_orders": [{"order": "the ground state's order (spins opposed in half of the U–U pairs at 5.56 Å, all at 5.58 Å and none at 9.05 Å)", "energy_meV_per_magnetic_atom": -0.3}, {"order": "spins opposed in half of the U–U pairs at 5.56 Å, all at 5.58 Å and all at 9.05 Å", "energy_meV_per_magnetic_atom": -0.3}, {"order": "spins opposed in all of the U–U pairs at 5.56 Å, none at 5.58 Å and all at 9.05 Å", "energy_meV_per_magnetic_atom": -0.1}, {"order": "spins opposed in all of the U–U pairs at 5.56 Å, none at 5.58 Å and none at 9.05 Å", "energy_meV_per_magnetic_atom": -0.1}, {"order": "parallel spins", "energy_meV_per_magnetic_atom": 0}]}, "ground_state": {"method": "r²SCAN", "program": "dft", "energy_above_hull_meV_per_atom": 4}, "notes_on_the_results": {"notes": ["By their coarse meshes of k-points, the list's energies can be several meV off.", "The lowest orders that were compared lie within 1 meV per magnetic atom of each other, so in this method the crystal would order only below about 10 K, if at all, unless other pairs of spins couple more strongly.", "The magnetic order is undecided, since the lowest states are too close to rank with confidence. One of them has a net moment of 1.0 μB per formula unit, and the values are for another. Spins are opposed in half of the U–U pairs at 5.56 Å and in all at 5.58 Å. The spins form alternating (110) layers, 4.8 Å apart.", "This is the lowest state found from seven collinear starts. The list's distances and energies, per U, are from rougher runs with fewer k-points, on the structure relaxed from parallel spins. With the full k-points, and relaxed only where that promised a gain, this state lies 0.3 meV per U below parallel spins. Relaxing this order promised next to no gain, so its structure is the one to which the parallel start relaxed. The gap depends on the order: in r²SCAN and on the same k-points, another state, with a net moment of 1.0 μB per formula unit, has a gap that is 0.06 eV narrower. The list leaves out further states, from 0.0 up."]}}